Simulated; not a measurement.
{"formula": "BaSrPdO3", "space_group": "C2/m", "property": "phonon spectrum", "method": {"name": "harmonic phonons by finite displacements in r²SCAN", "program": "The DFT code for the forces and phonopy 4.13 for the interpolation, with our own scripts for the force constants and sums", "known_error": "In our tests of r²SCAN on insulators without moments, the highest optical frequency at Γ, without any longitudinal shift, was typically 1.3% from the measured one (91 crystals) and the entropy at 298 K 1.2% (62), with nine in ten within about 6 and 4%, but one soft polar mode was 30% too low."}, "notes": ["The force constants are from frozen waves at 6 distinct wavevectors, on a superlattice that is at least 8 Å across.", "The LO–TO splitting is from Born charges and ε∞ found by perturbation theory with r²SCAN.", "The optical frequencies at Γ are without the shift of the longitudinal modes.", "The sums over the modes are given whether or not the crystal survives to each temperature, and leave out anharmonicity and thermal expansion.", "An instability between the calculated wavevectors could be missed, as could a weak one to a uniform strain.", "The Debye temperature is that of a Debye spectrum with the same mean frequency, and can lie far from the usual one, which rests on the sound waves.", "The dispersion's lines are in the reciprocal axes of the conventional cell, and run from Γ up to the wave that doubles the primitive cell. A point with * is interpolated, which is least sure for the lowest branches, and can make a real mode imaginary. At ζ = 0 the longitudinal modes have their shift for that direction. On a superlattice under 10 Å across, a low mode with * can be off by half or more, as one was in our test of HfVGe.", "Wavevectors q are in the reciprocal axes of the conventional cell."], "caution": "Some of these results are doubtful; see the notes after them.", "structure": {"cell": {"a": 13.551, "b": 4.036, "c": 7.42, "beta": 105.82}, "sites": [["Ba", "4i", 0.1448, 0, 0.0749], ["Sr", "4i", 0.1473, 0, 0.5712], ["Pd", "4i", 0.4994, 0, 0.7402], ["O", "4i", 0.0005, 0, 0.7221], ["O", "4i", 0.3412, 0, 0.6598], ["O", "4i", 0.3433, 0, 0.1838]], "relaxed_in": "r²SCAN", "starting_structure": "a calculated one from the Alexandria database"}, "values": {"has_imaginary_modes": null, "highest_frequency_cm-1": 679, "optical_frequencies_at_gamma_cm-1": [81, 86, 89, 92, 94, 106, 109, 112, 114, 124, 130, 165, 173, 174, 178, 186, 215, 219, 245, 247, 257, 261, 285, 307, 314, 339, 341, 440, 472, 506, 514, 564, 568], "highest_longitudinal_frequency_at_gamma_cm-1": 667, "frequencies_at_zone_boundary_cm-1": {"q = (1/2, 1/2, 0)": [2, 70, 81, 96, 103, 105, 113, 120, 127, 128, 130, 139, 143, 155, 172, 175, 180, 184, 184, 208, 213, 234, 241, 272, 273, 286, 291, 349, 376, 390, 463, 484, 494, 501, 669, 678], "q = (0, 0, 1/2)": [51, 58, 58, 58, 81, 87, 91, 103, 106, 118, 123, 124, 127, 140, 144, 159, 163, 180, 219, 224, 227, 241, 262, 270, 277, 279, 326, 327, 344, 348, 464, 470, 508, 514, 565, 568], "q = (1, 0, 0)": [55, 65, 70, 70, 84, 91, 91, 98, 108, 110, 113, 123, 125, 133, 144, 156, 169, 174, 181, 218, 218, 245, 250, 252, 279, 285, 307, 320, 339, 341, 470, 506, 531, 555, 564, 568], "q = (1, 0, 1/2)": [65, 69, 77, 77, 86, 93, 93, 98, 107, 118, 118, 128, 133, 136, 143, 144, 154, 176, 220, 224, 227, 238, 268, 269, 270, 289, 305, 313, 328, 332, 494, 509, 518, 523, 565, 568], "q = (1/2, 1/2, 1/2)": [66, 80, 82, 97, 103, 104, 108, 118, 125, 128, 130, 136, 145, 150, 169, 172, 181, 184, 187, 202, 208, 238, 254, 264, 266, 291, 335, 335, 373, 373, 472, 476, 496, 498, 671, 674]}, "dispersion_cm-1": {"(ζ, 0, 0)": {"ζ = 0": [0, 0, 0, 81, 86, 89, 92, 94, 106, 109, 114, 114, 124, 130, 171, 173, 178, 182, 186, 215, 219, 245, 247, 261, 285, 285, 307, 314, 339, 341, 472, 504, 515, 564, 568, 579], "ζ = 1/2*": [30, 37, 70, 80, 86, 89, 92, 96, 100, 107, 108, 115, 127, 132, 160, 172, 173, 177, 181, 218, 219, 245, 249, 256, 282, 285, 301, 317, 339, 348, 465, 508, 520, 564, 568, 570], "ζ = 1": [55, 65, 70, 70, 84, 91, 91, 98, 108, 110, 113, 123, 125, 133, 144, 156, 169, 174, 181, 218, 218, 245, 250, 252, 279, 285, 307, 320, 339, 341, 470, 506, 531, 555, 564, 568]}, "(0, ζ, 0)": {"ζ = 0": [0, 0, 0, 81, 86, 90, 92, 94, 106, 109, 112, 114, 124, 164, 165, 173, 174, 178, 186, 215, 219, 245, 247, 257, 261, 285, 307, 338, 339, 341, 440, 472, 506, 515, 564, 667], "ζ = 1/2*": [4, 70, 80, 100, 104, 108, 113, 116, 126, 128, 132, 134, 139, 162, 167, 175, 181, 183, 189, 208, 214, 227, 247, 272, 274, 279, 297, 348, 371, 395, 464, 482, 493, 502, 669, 678], "ζ = 1": [55, 65, 70, 70, 84, 91, 91, 98, 108, 110, 113, 123, 125, 133, 144, 156, 169, 174, 181, 218, 218, 245, 250, 252, 279, 285, 307, 320, 339, 341, 470, 506, 531, 555, 564, 568]}, "(0, 0, ζ)": {"ζ = 0": [0, 0, 0, 81, 86, 89, 94, 106, 107, 109, 112, 114, 124, 130, 168, 173, 177, 178, 186, 219, 219, 245, 257, 261, 285, 306, 314, 339, 341, 344, 461, 472, 506, 515, 564, 568], "ζ = 1/4*": [29, 31, 52, 75, 79, 87, 98, 101, 107, 111, 113, 123, 128, 132, 161, 163, 170, 183, 201, 219, 222, 244, 256, 264, 282, 296, 318, 336, 342, 346, 462, 471, 507, 514, 564, 568], "ζ = 1/2": [51, 58, 58, 58, 81, 87, 91, 103, 106, 118, 123, 124, 127, 140, 144, 159, 163, 180, 219, 224, 227, 241, 262, 270, 277, 279, 326, 327, 344, 348, 464, 470, 508, 514, 565, 568]}}, "density_of_states": {"bin_width_cm-1": 40, "percent_of_modes": [1, 6, 19, 15, 13, 8, 8, 6, 6, 2, 0, 4, 7, 0, 1, 1, 3]}, "mean_frequency_cm-1": 241, "mean_frequency_by_element_cm-1": {"Ba": 110, "Sr": 140, "Pd": 186, "O": 337}, "debye_temperature_of_the_mean_frequency_K": 462, "widest_gap_cm-1": 44, "branch_groups": [{"branches": 30, "range_cm-1": [0, 396], "kinetic_energy_percent": {"O": 41, "Ba": 20, "Sr": 20, "Pd": 19}}, {"branches": 6, "range_cm-1": [440, 679], "kinetic_energy_percent": {"O": 93}}], "zero_point_energy_meV_per_atom": 44.8, "vibrational_free_energy_meV_per_atom": {"50 K": 44, "100 K": 41, "200 K": 26, "298 K": 2, "600 K": -114, "1000 K": -325}, "vibrational_entropy_J_per_K_mol_atoms": {"50 K": 2.6, "100 K": 8.8, "200 K": 19.9, "298 K": 28.1, "600 K": 44.3, "1000 K": 56.7}, "isochoric_heat_capacity_J_per_K_mol_atoms": {"50 K": 5.6, "100 K": 12.6, "200 K": 19.1, "298 K": 21.7, "600 K": 24.0, "1000 K": 24.6}, "isochoric_specific_heat_at_298_K_J_per_g_K": 0.344, "mean_on_site_force_constant_N_per_m": {"Ba": 111, "Sr": 116, "Pd": 300, "O": 130}, "rms_displacement_along_one_axis_at_298_K_Å": null, "rms_displacement_along_one_axis_at_0_K_Å": null, "rms_displacement_by_axis_at_298_K_Å": null}, "ground_state": {"method": "r²SCAN", "program": "dft", "energy_above_hull_meV_per_atom": 3, "magnetic_order": "none"}, "notes_on_the_results": {"notes": ["The mode of 2 cm⁻¹ at q = (1/2, 1/2, 0) is within the calculation's noise of zero, and so might be imaginary.", "The zone's boundary is listed only where a wave doubles the cell. The softest mode there has 39% of its kinetic energy on O, 33% on Sr and 25% on Ba, and moves the atoms mostly along c. O moves furthest.", "A mode at Γ or on the zone's boundary is too soft, beside the calculation's noise, to be sure of its frequency or that it's real, so the displacements are unsettled and may be far off, and the sums at 50 to 200 K are less sure than the rest.", "The remaining notes are on the crystal's structure and ground state.", "In our tests on compounds of Rh, Ir, Pd, Pt or Au with oxygen or a halogen, so narrow a gap in r²SCAN was typically 45 to 65% narrower than HSE06's, which may itself be too wide."]}, "run_times": {"this_property": ["r²SCAN single point, 97 runs: from 8 s (12 atoms, 288 k-points) to 66 s (24 atoms, 144 k-points) on 16 vCPUs, summing to 55 min.", "r²SCAN DFPT permittivity and Born charges with their ground state (12 atoms, 120 k-points, further k-points of its own for the field's response): 2.4 min on 16 vCPUs (AMD EPYC).", "phonopy, phonon spectrum and thermal properties from given force constants (12 atoms): 4 s on 4 vCPUs (AMD EPYC).", "phonopy, phonon density of states from given force constants (12 atoms): 3 s on 4 vCPUs (AMD EPYC).", "phonopy, phonon dispersion from given force constants (12 atoms): 1 s on 4 vCPUs (AMD EPYC).", "Together these used 15 vCPU-hours."]}}